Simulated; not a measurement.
{"formula": "K14Fe4O13", "space_group": "P2_1/c", "property": "a calculation that gave no result", "of": {"calculation": "the analysis of the band edges"}, "method": {"name": "the analysis of the band edges, for the crystal as relaxed in r²SCAN+U (U = 2.5 eV on Fe)", "program": "dft"}, "notes": ["The remaining notes are on the crystal's structure and ground state.", "In our tests on oxides, the gap in r²SCAN with a U missed measured ones by 0.5 eV on average, and was about as often too wide as too narrow.", "r²SCAN+U can choose the wrong magnetic order, or give one to a crystal that really has none."], "structure": {"cell": {"a": 6.672, "b": 29.549, "c": 6.683, "beta": 119.08}, "sites": [["K", "4e", 0.2183, 0.114, 0.4572], ["K", "4e", 0.2218, 0.7192, 0.945], ["K", "4e", 0.2241, 0.229, 0.4425], ["K", "4e", 0.229, 0.001, 0.4582], ["K", "4e", 0.2388, 0.6117, 0.9556], ["K", "4e", 0.3534, 0.0504, 0.0034], ["K", "4e", 0.3696, 0.6513, 0.5018], ["Fe", "4e", 0.1492, 0.1636, 0.0016], ["Fe", "4e", 0.1552, 0.5544, 0.4994], ["O", "2a", 0, 0, 0], ["O", "4e", 0.0271, 0.1037, 0.9982], ["O", "4e", 0.0611, 0.7063, 0.4985], ["O", "4e", 0.1708, 0.1718, 0.7326], ["O", "4e", 0.1748, 0.5566, 0.2301], ["O", "4e", 0.4324, 0.1696, 0.2718], ["O", "4e", 0.4408, 0.5567, 0.7659]], "relaxed_in": "r²SCAN+U (U = 2.5 eV on Fe)", "starting_structure": "a measured one from the Crystallography Open Database"}, "ground_state": {"method": "r²SCAN+U", "program": "dft", "energy_above_hull_meV_per_atom": 0, "magnetic_order": "antiferromagnetic"}, "notes_on_the_results": {"notes": ["The DFT code has no result, since this run didn't finish."]}, "run_times": {"this_calculation": ["r²SCAN+U single point with density of states, out of memory (124 atoms, 36 k-points, 135-point k-mesh for the density of states, spin-polarised): 16 min on 32 vCPUs (Intel Xeon)."]}}